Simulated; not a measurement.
{"formula": "Sr7Hf(BO3)6", "space_group": "R-3", "property": "point defect", "of": {"defect": "O vacancy", "site": ["O", "18f", 0.0067, 0.7428, 0.7992]}, "method": {"name": "DD-RSH-CAM supercell at one k-point, with the atoms held where r²SCAN left them after a search in PBEsol, and corrected for its size", "program": "VASP 6.6.1, with our DFT code for the band gap and the permittivities, and pydefect 0.10.1 for the correction", "known_error": "Seven anion vacancies' levels were 0.2 eV from measured ones on average."}, "notes": ["The remaining notes are on the crystal's structure and ground state.", "The gap in r²SCAN is typically 20 to 30% too narrow, by our tests."], "caution": "Some of these results are doubtful; see the notes after them.", "values": {"host_band_gap_eV": 8.28, "stable_charges": [2, 1, 0, -1, -2], "transition_levels": [{"charges": "+2/+1", "above_valence_band_eV": 4.59, "below_conduction_band_eV": 3.69}, {"charges": "+1/0", "above_valence_band_eV": 4.99, "below_conduction_band_eV": 3.3}, {"charges": "0/-1", "above_valence_band_eV": 7.42, "below_conduction_band_eV": 0.86}, {"charges": "-1/-2", "above_valence_band_eV": 8.0, "below_conduction_band_eV": 0.28}]}, "structure": {"cell": {"a": 12.497, "c": 9.413}, "sites": [["Sr", "3a", 0, 0, 0], ["Sr", "18f", 0.0406, 0.4628, 0.316], ["Hf", "3b", 0, 0, 0.5], ["B", "18f", 0.0553, 0.1988, 0.2429], ["O", "18f", 0.0067, 0.7428, 0.7992], ["O", "18f", 0.0399, 0.1561, 0.3844], ["O", "18f", 0.0475, 0.8669, 0.1581]], "relaxed_in": "r²SCAN", "starting_structure": "a calculated one from the Materials Cloud three-dimensional crystals database, as copied in the data set Massive Atomic Diversity"}, "ground_state": {"method": "r²SCAN", "program": "our DFT code", "energy_above_hull_meV_per_atom": 0, "magnetic_order": "none"}, "notes_on_the_results": {"notes": ["Charges from +2 to −2 were calculated, in a supercell of 64 atoms whose images lie 9.6 Å apart. There, at one mean-value k-point, away from Γ, VASP relaxed eleven defect structures with PBEsol, and then, with r²SCAN, the best at each charge that the defect held. A relaxation stops, often at its first step in the second functional, once it is predicted to gain under 4 meV more in the first or 8 meV in the second, and that gain is counted. One that runs out of steps may have up to 50 meV left. The size correction (after Kumagai and Oba) uses a static permittivity of 10.5 to 11.1 by axis. Of three sites it is on the one that is lowest at a charge of +2, by 0.05 and 0.44 eV in PBEsol. Its other charges were started only there, and on another site its levels may differ.", "VASP then ran DD-RSH-CAM on five of the defect's structures and on the perfect cell, with the atoms held. Those are the states that were stable in r²SCAN or might become so, and the hybrid hasn't tested any other charge. The valence-band top is the perfect cell's highest level, moved by r²SCAN's step from its k-point to the true top, and the gap of 8.3 eV is DD-RSH-CAM's by our DFT code. These values leave out spin–orbit coupling, which hardly changes the ground state's gap. DD-RSH-CAM's share of exact exchange falls from 100% at short range to 34% at long range, which is the inverse of the crystal's electronic permittivity, and is half way between at 0.3 Å. Where a band edge is made of d levels whose shell isn't full, DD-RSH-CAM's gap can be far too wide: by 1 to 3 eV in the monoxides from MnO to NiO (Liu et al., 2020, J. Phys.: Condens. Matter 32, 015502). In our tests it is 0.7 eV too wide in TiO₂, whose shell is empty, and in LiCoO₂, whose cobalt has no moment, it is 6.5 eV where HSE06 gives 4.2.", "As the Fermi level rises through the gap, the defect's charge goes from +2 to +1, then 0, then −1, then −2. (+2/+1) lies 4.59 eV above the valence-band top and 3.69 eV below the conduction-band bottom. (+1/0) lies 4.99 eV above the valence-band top and 3.30 eV below the conduction-band bottom. (0/−1) lies 7.42 eV above the valence-band top and 0.86 eV below the conduction-band bottom. (−1/−2) lies 8.00 eV above the valence-band top and 0.28 eV below the conduction-band bottom.", "Counting from the valence-band top, the study from r²SCAN's energies, in HSE06's gap of 6.1 eV, has (+2/+1) at 2.97 eV; (+1/0) at 3.54 eV; (0/−1) at 5.73 eV. That puts (+2/+1) 3.16 eV, (+1/0) 2.58 eV and (0/−1) 0.40 eV below HSE06's conduction-band bottom.", "At a charge of +2, its nearest B (at first 1.36 Å away) moves about 0.4 Å outwards. At a charge of +1, with one unpaired electron and 69% of the atoms' spin on one B and one O, one O atom nearby moves 2.1 Å, into the empty site (so that the vacancy is then on that atom's site), and then has 1 B at 1.31 Å. At a charge of 0, its nearest B (at first 1.36 Å away) moves about 0.15 Å inwards. At a charge of −1, with one unpaired electron and 64% of the atoms' spin on one B, one O and one Hf, its nearest B (at first 1.36 Å away) moves about 0.1 Å inwards. At a charge of −2, its nearest B (at first 1.36 Å away) moves about 0.05 Å inwards.", "At a charge of +1, DD-RSH-CAM leaves a force of 1.6 eV/Å, net of any in the perfect cell, on an atom, so that state might gain up to some tenths of an eV by relaxing.", "That near the conduction-band bottom, and at so high a charge, (−1/−2) may not lie in the gap at all, given the error of the correction for the cell's size.", "At a charge of +1 the vacancy has moved from the site that is named to a neighbouring one, which may be of another kind. Only the nearest neighbours are listed, so longer bonds may be left out.", "In the study in r²SCAN, the last electron at a charge of −1 and −2 is bound hardly more deeply, if at all, than one that traps itself in the perfect crystal, which gains 0.88 eV with its self-interaction avoided. So it may belong or pass to the host, and those charges may not be stable."]}, "run_times": {"this_property": ["Our DFT code, r²SCAN DFPT permittivity and Born charges with their ground state (32 atoms, 3×3×3 k-mesh, further k-points of its own for the field's response): 23 s on 16 vCPUs (AMD EPYC).", "Our DFT code, RPA@r²SCAN dielectric matrix at one q-point with its ground state (32 atoms, 1 k-point, 1,770 empty bands, 150 eV screening cutoff): 39 s on 16 vCPUs (AMD EPYC).", "Our DFT code, DD-RSH-CAM single point (32 atoms, 3×3×3 k-mesh): 99 s on 16 vCPUs (AMD EPYC).", "Our DFT code, DD-RSH-CAM's screened stand-in single point with band energies (32 atoms, 3×3×3 k-mesh, bands at 1 k-point): 2.1 min on 16 vCPUs (AMD EPYC).", "Our DFT code, HSE06 single point with band energies (32 atoms, 3×3×3 k-mesh, bands at 1 k-point): 1.9 min on 16 vCPUs (AMD EPYC).", "Our DFT code, r²SCAN single point with band energies (32 atoms, 54 k-points, bands at 4 k-points): 10 s on 16 vCPUs (AMD EPYC).", "Our DFT code, r²SCAN DFPT Γ-point phonons, permittivity and Born charges with their ground state (32 atoms, 3×3×3 k-mesh, further k-points of its own for the field's response): 76 s on 16 vCPUs (AMD EPYC).", "pydefect, finite-size charge corrections, 18 runs: 2 to 3 s each on 4 vCPUs, summing to 39 s.", "Its runs, timed or not, include those on the perfect crystal, and the semilocal search for the defect's structures."]}}